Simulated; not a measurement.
{"formula": "Pt4CuAl3", "space_group": "I4/mmm", "property": "plasma frequency and Fermi velocity", "method": {"name": "r²SCAN", "program": "The DFT code and BoltzTraP2 26.3.1", "known_error": "In our tests on 28 metals, its plasma frequencies missed the measured ones by 13% in the median and were mostly too high, most of all in the magnets Fe and FeSn, at 1.7 and 2.6 times the measured."}, "notes": ["BoltzTraP2 interpolated the bands from 1183 irreducible k-points. The sums over the Fermi surface are at 300 K, without spin–orbit coupling. The plasma frequency is Drude's, unscreened. All electrons are taken to have one mean free path λ, which isn't calculated. Correlations that make electrons heavier are left out."], "structure": {"cell": {"a": 3.985, "c": 14.152}, "sites": [["Pt", "8g", 0, 0.5, 0.1284], ["Cu", "2a", 0, 0, 0], ["Al", "2b", 0, 0, 0.5], ["Al", "4e", 0, 0, 0.2471]], "relaxed_in": "r²SCAN", "starting_structure": "a calculated one from the Alexandria database"}, "values": {"plasma_frequency_eV": 5.34, "rms_fermi_velocity_1e5_m_per_s": 8.97, "resistivity_times_mean_free_path_1e-16_ohm_m2": 16.7, "lowest_plasma_frequency_eV": 4.87, "highest_plasma_frequency_eV": 6.17, "resistivity_times_mean_free_path_along_best_axis_1e-16_ohm_m2": 12.3, "resistivity_times_mean_free_path_along_worst_axis_1e-16_ohm_m2": 20.3}, "ground_state": {"method": "r²SCAN", "program": "dft", "energy_above_hull_meV_per_atom": 31, "magnetic_order": "none"}, "notes_on_the_results": {"notes": ["The plasma frequency is 4.87 eV in the ab plane and 6.17 along c, with a root mean square of 5.34. On their own k-mesh, these sums have 0.19 states per eV and atom at the Fermi level.", "The resistivity times λ is 20.3 × 10⁻¹⁶ Ω m² in the ab plane and 12.3 along c, with a harmonic mean of 16.7."]}, "run_times": {"this_property": ["r²SCAN single point with band energies, 2 runs (8 atoms, 400 k-points): 7 s (bands at 87 k-points) and 9 s (bands at 180 k-points) on 4 vCPUs (AMD EPYC).", "r²SCAN single point with band energies, 5 runs (8 atoms, 400 k-points): from 9 s (bands at 320 k-points) to 18 s (bands at 1,183 k-points) on 16 vCPUs (AMD EPYC), summing to 61 s.", "BoltzTraP2, band interpolation and Boltzmann transport, 4 runs (8 atoms): from 10 s (7 bands, 87 irreducible k-points) to 24 s (7 bands, 1,183 irreducible k-points) on 4 vCPUs (AMD EPYC), summing to 58 s.", "Together these used 21 vCPU-minutes."]}}